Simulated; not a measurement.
{"material": "amorphous SiO₂/largely crystalline HfO₂ with an oxide layer of 75% Ac and 25% Ga", "family": "dipole layers between amorphous silica and largely crystalline hafnia", "design": {"dopant": "Ac", "codopant": "Ga", "share": 25}, "added_cations_1e14_per_cm2": {"Ac": 5.44, "Ga": 1.81}, "method": "Learned potentials made this structure. NEP89 quenched the two films, and PET-MAD relaxed them, and then, with every mass set to 25 u, melted the middle of the stack at 5000 K, held it at 3200 K for 4.5 ps, cooled it to 1400 K in 9 ps and then to 100 K, and relaxed it. r²SCAN at 500 eV (PAW, Γ point, dipole correction) then relaxed it for up to 12 steps, towards 0.12 eV/Å. Atoms tagged 0 stayed where the potentials put them, and those tagged 2 moved as one body. The undoped stacks' and crystalline oxides' values were calculated beforehand in the DFT code, with the same PAW files. A threshold shift is the vacuum step of a blank, which is the same stack with a layer of HfO₂, less this stack's.", "check_against_measurements": "This method missed its check: for six elements, differences between mean shifts were 0.32 V off, where 0.25 was allowed and predicting no change gives 0.44. That supports a large change's direction, and not its size. The other quantities are unchecked. No measured shift was compared for Ac. No measured shift was compared for Ga.", "limits": "There is no silicon channel, gate metal or fixed charge, and the layer was put at the interface by hand. The potentials have no explicit long-range electrostatics. PET-MAD's energies favour large dipoles more than r²SCAN's do, so it probably exaggerates differences between layers. The slab's free faces can set its gap. The melt's height is fixed by an assumed volume for each oxide, which the added thickness mostly repeats.", "note": "This is one small glass. Its step scatters from glass to glass by 0.6 to 1.2 V, depending on the layer, so only the mean of many is a prediction. A state's shares are as the DFT code divides it among the atoms, and another division would give other shares.", "zero_of_the_shifts": "The blank only adds HfO₂ to HfO₂, which should shift nothing, yet its vacuum step lies 0.26 ± 0.05 V from that of the stack with no layer, for an unknown cause. So the zero of these shifts is unsure by about that much, and those from the blank were mostly more negative than the measured ones.", "threshold_shift_of_all_cells_V": {"mean": -0.491, "standard_error": 0.072, "cells": 126, "mean_from_the_stack_with_no_layer": -0.238}, "r2SCAN": {"vacuum_step_hafnia_less_silica_eV": -1.529, "slab_gap_eV": 4.01, "highest_filled_state_shares": {"Si": 0.02, "O": 0.96, "Hf": 0.0, "Ac": 0.01, "Ga": 0.0}, "lowest_empty_state_shares": {"Si": 0.0, "O": 0.39, "Hf": 0.61, "Ac": 0.0, "Ga": 0.0}, "threshold_shift_V": -0.553, "largest_force_left_eV_per_angstrom": 0.333, "dopants": {"Ac": {"effective_coordination_number": 5.39, "oxygen_bond_angstrom": 2.53, "share_of_its_oxygens_on_Si": 0.64, "share_of_its_oxygens_on_Hf": 0.36}, "Ga": {"effective_coordination_number": 3.93, "oxygen_bond_angstrom": 1.853, "share_of_its_oxygens_on_Si": 0.62, "share_of_its_oxygens_on_Hf": 0.25}}, "Si_O_Si_bridges": 39, "oxygens_on_one_Si": 18, "O_O_bonds": 0}, "structure_from_the_learned_potentials": {"cell_angstrom": [10.5, 10.5, 29.0], "elements": "Si Si Si O O Si O Si O O O O O Si O Si O Si O O O Si O O Si O O O O O Si Si Si O Si Si O Si O O O O Si O Si O O O O O Si Si O O O Si Si O O O Si O O Si O O O O O O O O Hf O O O Hf O O O O O O O O O O O Hf Hf O O O O Hf O Hf Hf Hf Hf Hf O O O O Hf O Hf O Hf Hf O O O O Hf O O Hf O Hf Hf Hf O O Hf Hf O Hf Hf O O O O Hf O O O O O O O O O O Ac O Ac Ac Ga O O O Ac O O Ga O O O O Ac O Ac", "tags": "10000010011110101010001000001111110011000001101000111111111011110110100012221221221222211111122111212121121212221121112221122111221221211122122111111111111111111111", "positions_angstrom": [[2.269, 6.516, 13.251], [4.351, 6.326, 8.594], [2.448, 8.462, 7.745], [2.838, 4.144, 5.905], [7.627, 9.33, 5.047], [5.653, 1.527, 7.494], [5.202, 0.67, 8.789], [7.677, 0.293, 5.742], [6.146, 0.677, 6.175], [8.691, 6.334, 12.118], [8.203, 8.941, 11.555], [4.11, 6.46, 10.222], [2.879, 7.636, 12.224], [7.079, 5.138, 5.847], [8.958, 1.186, 9.494], [1.261, 4.443, 6.155], [2.325, 3.545, 10.013], [0.442, 7.311, 6.096], [4.207, 9.2, 10.47], [1.574, 8.473, 6.362], [0.241, 3.421, 5.354], [9.214, 2.897, 5.67], [3.907, 4.915, 16.362], [8.537, 1.519, 5.011], [8.112, 7.9, 5.677], [5.745, 7.101, 8.436], [7.882, 7.853, 7.298], [10.353, 6.924, 7.546], [4.45, 3.102, 11.64], [9.031, 1.183, 11.932], [0.385, 7.103, 9.098], [8.976, 2.315, 10.656], [8.63, 7.49, 10.971], [0.736, 5.705, 9.831], [7.291, 6.694, 8.287], [4.309, 4.074, 6.584], [3.887, 8.729, 16.402], [8.521, 10.189, 12.576], [3.362, 9.729, 8.093], [4.557, 2.524, 6.896], [8.149, 4.062, 5.286], [8.451, 0.153, 7.159], [8.473, 1.536, 8.028], [2.163, 2.303, 12.476], [3.928, 10.444, 9.453], [7.405, 5.312, 7.439], [1.55, 8.22, 9.059], [3.285, 7.091, 7.659], [7.002, 2.208, 8.098], [9.685, 7.836, 5.243], [4.146, 7.781, 11.241], [9.813, 5.752, 13.255], [7.712, 6.679, 9.858], [4.202, 0.952, 16.363], [0.757, 6.275, 12.722], [0.325, 3.874, 16.58], [3.029, 2.514, 11.111], [10.294, 3.225, 10.196], [7.125, 10.318, 13.395], [4.376, 4.826, 8.018], [3.586, 10.101, 15.545], [9.437, 6.617, 14.578], [2.85, 10.093, 18.367], [0.937, 4.14, 9.418], [0.984, 4.418, 7.774], [3.118, 1.074, 10.277], [5.497, 7.669, 12.154], [9.368, 2.627, 7.268], [7.752, 3.266, 10.925], [7.318, 6.586, 5.113], [1.026, 5.926, 5.517], [5.529, 4.662, 5.658], [1.469, 10.011, 19.879], [3.884, 6.47, 22.167], [6.371, 1.224, 23.926], [3.884, 9.969, 22.168], [6.57, 3.076, 19.888], [6.413, 6.47, 21.969], [1.166, 6.466, 21.99], [5.223, 4.686, 20.25], [6.37, 4.721, 23.923], [3.572, 1.216, 23.986], [5.538, 1.213, 20.187], [8.811, 8.218, 23.989], [1.126, 4.716, 23.946], [6.371, 8.226, 23.919], [9.14, 2.963, 22.174], [7.743, 4.749, 20.235], [6.546, 9.809, 19.916], [3.929, 8.301, 18.431], [2.503, 6.872, 17.945], [0.046, 4.63, 20.318], [6.062, 4.393, 14.064], [6.413, 9.977, 21.965], [2.423, 6.467, 23.569], [2.033, 10.344, 15.143], [1.363, 6.549, 19.82], [9.147, 4.68, 18.765], [10.258, 1.215, 22.469], [9.533, 1.18, 18.203], [7.664, 9.968, 23.554], [10.262, 6.51, 18.56], [1.167, 9.968, 21.988], [5.408, 3.051, 18.228], [2.54, 4.843, 19.787], [2.422, 2.965, 23.569], [5.232, 8.23, 20.269], [10.255, 4.714, 22.472], [7.736, 6.084, 18.146], [7.664, 6.468, 23.556], [2.422, 9.967, 23.57], [9.14, 9.966, 22.172], [0.049, 8.313, 20.356], [0.102, 1.259, 20.141], [6.415, 2.966, 21.966], [1.525, 2.97, 19.853], [6.561, 8.035, 14.935], [7.732, 8.094, 19.969], [7.663, 2.964, 23.555], [3.571, 8.217, 23.986], [5.002, 4.719, 22.45], [4.056, 4.622, 18.401], [6.522, 6.412, 19.804], [1.168, 2.961, 21.987], [3.886, 2.968, 22.17], [9.246, 8.279, 18.673], [4.046, 1.236, 18.474], [1.017, 5.29, 16.474], [5.001, 8.221, 22.448], [5.003, 1.219, 22.449], [2.557, 8.212, 20.034], [1.127, 8.218, 23.946], [8.81, 4.714, 23.987], [2.144, 7.213, 14.749], [10.256, 8.217, 22.471], [5.094, 6.492, 18.342], [2.883, 2.888, 18.234], [0.26, 3.113, 18.137], [1.127, 1.219, 23.946], [8.813, 1.214, 23.988], [8.661, 8.417, 16.76], [9.141, 6.467, 22.177], [3.57, 4.719, 23.984], [8.116, 10.351, 18.776], [9.913, 7.856, 10.118], [3.966, 3.289, 14.464], [4.578, 10.049, 14.231], [7.409, 5.959, 15.686], [6.199, 4.731, 11.776], [5.819, 8.897, 13.507], [2.684, 1.28, 20.151], [5.464, 9.906, 18.246], [9.683, 4.167, 13.397], [0.236, 8.733, 15.444], [0.148, 9.823, 18.238], [9.748, 9.934, 13.604], [2.564, 6.172, 16.218], [9.131, 0.885, 16.311], [3.147, 5.199, 13.419], [9.213, 4.237, 16.642], [8.236, 2.652, 18.854], [0.219, 1.934, 13.749], [1.108, 2.856, 15.635], [6.988, 10.122, 16.132]]}, "structure_after_r2SCAN": {"cell_angstrom": [10.5, 10.5, 29.0], "elements": "Si Si Si O O Si O Si O O O O O Si O Si O Si O O O Si O O Si O O O O O Si Si Si O Si Si O Si O O O O Si O Si O O O O O Si Si O O O Si Si O O O Si O O Si O O O O O O O O Hf O O O Hf O O O O O O O O O O O Hf Hf O O O O Hf O Hf Hf Hf Hf Hf O O O O Hf O Hf O Hf Hf O O O O Hf O O Hf O Hf Hf Hf O O Hf Hf O Hf Hf O O O O Hf O O O O O O O O O O Ac O Ac Ac Ga O O O Ac O O Ga O O O O Ac O Ac", "tags": "10000010011110101010001000001111110011000001101000111111111011110110100012221221221222211111122111212121121212221121112221122111221221211122122111111111111111111111", "positions_angstrom": [[2.292, 6.647, 13.041], [4.351, 6.326, 8.594], [2.448, 8.462, 7.745], [2.838, 4.144, 5.905], [7.627, 9.33, 5.047], [5.653, 1.527, 7.494], [5.206, 0.683, 8.784], [7.677, 0.293, 5.742], [6.146, 0.677, 6.175], [8.715, 6.328, 12.015], [8.187, 8.958, 11.537], [4.151, 6.452, 10.211], [2.658, 7.737, 11.871], [7.079, 5.138, 5.847], [8.97, 1.191, 9.484], [1.261, 4.443, 6.155], [2.331, 3.545, 9.97], [0.442, 7.311, 6.096], [4.322, 9.218, 10.399], [1.574, 8.473, 6.362], [0.241, 3.421, 5.354], [9.214, 2.897, 5.67], [4.258, 5.329, 16.137], [8.537, 1.519, 5.011], [8.112, 7.9, 5.677], [5.745, 7.101, 8.436], [7.882, 7.853, 7.298], [10.353, 6.924, 7.546], [4.44, 3.061, 11.561], [9.043, 1.197, 11.911], [0.385, 7.11, 9.1], [8.992, 2.332, 10.646], [8.623, 7.518, 10.937], [0.719, 5.712, 9.844], [7.291, 6.694, 8.287], [4.309, 4.074, 6.584], [3.681, 9.03, 16.285], [8.381, 10.27, 12.507], [3.362, 9.729, 8.093], [4.557, 2.524, 6.896], [8.149, 4.062, 5.286], [8.451, 0.153, 7.159], [8.473, 1.536, 8.028], [2.147, 2.308, 12.438], [3.928, 10.46, 9.434], [7.405, 5.312, 7.439], [1.561, 8.211, 9.057], [3.285, 7.091, 7.659], [7.002, 2.208, 8.098], [9.685, 7.836, 5.243], [4.117, 7.821, 11.177], [9.708, 5.802, 13.258], [7.706, 6.694, 9.839], [4.064, 1.277, 16.129], [0.649, 6.578, 12.983], [0.533, 4.382, 16.306], [3.002, 2.497, 11.076], [10.301, 3.232, 10.171], [6.907, 10.498, 13.136], [4.376, 4.826, 8.018], [3.431, 10.382, 15.367], [9.118, 6.668, 14.491], [3.152, 10.551, 18.283], [0.936, 4.144, 9.418], [0.984, 4.418, 7.774], [3.075, 1.057, 10.236], [5.335, 7.712, 12.244], [9.368, 2.627, 7.268], [7.752, 3.267, 10.866], [7.318, 6.586, 5.113], [1.026, 5.926, 5.517], [5.529, 4.662, 5.658], [1.684, 10.509, 19.661], [4.127, 6.987, 21.928], [6.614, 1.741, 23.687], [4.127, 10.486, 21.93], [6.8, 3.583, 19.631], [6.657, 6.987, 21.73], [1.41, 6.983, 21.751], [5.456, 5.212, 20.016], [6.614, 5.238, 23.684], [3.815, 1.733, 23.748], [5.751, 1.71, 19.926], [9.054, 8.735, 23.75], [1.369, 5.234, 23.707], [6.614, 8.743, 23.68], [9.384, 3.48, 21.936], [7.962, 5.269, 19.982], [6.734, 10.326, 19.623], [4.142, 8.722, 18.226], [2.912, 6.962, 17.858], [0.26, 5.174, 20.088], [6.051, 4.517, 13.913], [6.656, 10.494, 21.726], [2.666, 6.984, 23.331], [1.867, 10.579, 14.978], [1.6, 6.981, 19.616], [9.388, 5.222, 18.515], [10.502, 1.732, 22.231], [9.75, 1.703, 17.99], [7.907, 10.485, 23.315], [10.59, 7.053, 18.27], [1.411, 10.485, 21.75], [5.656, 3.571, 17.978], [2.788, 5.268, 19.744], [2.666, 3.482, 23.33], [5.444, 8.731, 20.042], [10.499, 5.232, 22.233], [8.069, 6.698, 17.957], [7.907, 6.985, 23.318], [2.666, 10.484, 23.331], [9.383, 10.483, 21.934], [0.275, 8.799, 20.152], [0.324, 1.792, 19.968], [6.659, 3.483, 21.728], [1.744, 3.469, 19.624], [6.483, 8.348, 14.937], [7.958, 8.646, 19.751], [7.907, 3.481, 23.317], [3.814, 8.734, 23.747], [5.245, 5.236, 22.211], [4.238, 5.168, 18.244], [6.803, 6.941, 19.558], [1.411, 3.478, 21.748], [4.13, 3.485, 21.932], [9.492, 8.792, 18.462], [4.227, 1.729, 18.196], [1.242, 5.814, 16.087], [5.244, 8.738, 22.209], [5.246, 1.736, 22.211], [2.752, 8.646, 19.761], [1.37, 8.736, 23.708], [9.053, 5.231, 23.748], [2.592, 7.477, 14.437], [10.5, 8.734, 22.233], [5.445, 6.981, 18.051], [3.12, 3.43, 18.012], [0.529, 3.66, 17.904], [1.37, 1.736, 23.708], [9.056, 1.731, 23.749], [8.976, 8.966, 16.562], [9.384, 6.984, 21.938], [3.813, 5.236, 23.746], [8.329, 10.893, 18.551], [9.891, 7.901, 10.068], [3.855, 3.398, 14.238], [4.37, 10.256, 14.037], [7.002, 6.081, 15.59], [6.144, 4.777, 11.614], [5.644, 9.068, 13.482], [2.908, 1.809, 19.899], [5.695, 10.304, 17.918], [9.757, 4.232, 13.362], [0.29, 8.474, 15.049], [0.372, 10.388, 18.099], [9.406, 10.018, 13.737], [2.926, 6.567, 15.978], [9.298, 1.545, 16.114], [3.112, 5.299, 13.011], [9.433, 4.727, 16.474], [8.5, 3.189, 18.685], [0.196, 1.937, 13.858], [1.314, 3.302, 15.421], [7.324, 10.489, 15.815]]}, "run_times": ["melt and quench of 2 cells with the learned potential PET-MAD, 64 runs (164 atoms): 3,773 to 7,438 s each on 4 vCPUs (AMD EPYC).", "r²SCAN relaxation, 128 runs (164 atoms): 340 to 8,489 s each on 16 vCPUs (AMD EPYC, Intel Xeon).", "HSE06 single point, 4 runs (164 atoms): 819 to 1,460 s each on 16 vCPUs (AMD EPYC)."]}